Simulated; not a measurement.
{"formula": "Sr2YAgSe4", "space_group": "P2/m", "property": "refractive index and optical absorption", "method": {"name": "r²SCAN+rVV10 by independent particles, moved to HSE06's gap, without excitons, local fields, phonons or spin–orbit coupling", "program": "dft", "known_error": "In our tests on 54 crystals with direct gaps over 1.2 eV, it missed the refractive index measured below the gap by 3% on average, while Abbe numbers were about a quarter too high, and absorption near the edge was often only half the measured."}, "notes": ["The onsets share the error of HSE06's gap. In our tests on 80 compounds of Cu or Ag, HSE06 missed the measured gap by 0.35 eV on average, and was usually too narrow.", "Coordinates of k are in the reciprocal axes of the conventional cell.", "The remaining notes are on the crystal's structure and ground state.", "r²SCAN+rVV10 puts Cu's and Ag's filled d levels too high, so such a compound's gap is typically 0.6 to 1.1 eV too narrow, and can close."], "caution": "Some of these results are doubtful; see the notes after them.", "values": {"refractive_index_at_long_wavelengths": 2.43, "electronic_permittivity": 5.92, "refractive_index_at_589_nm": 2.62, "refractive_index_at_589_nm_by_polarisation": {"at 34° from a": 2.56, "along b": 2.63, "at 15° from c": 2.65}, "birefringence_at_long_wavelengths": 0.058, "birefringence_at_589_nm": 0.087, "abbe_number": null, "onset_of_direct_absorption_at_1_per_μm_eV": 2.76, "onset_above_band_gap_eV": 1.2, "onset_of_direct_absorption_at_10_per_μm_eV": 3.37, "direct_absorption_at_589_nm_per_μm": 0.096, "efficiency_of_an_ideal_solar_cell_0.5_μm_thick_by_direct_absorption_percent": 5.2}, "structure": {"cell": {"a": 7.297, "b": 4.254, "c": 7.368, "beta": 109.83}, "sites": [["Ag", "1a", 0, 0, 0], ["Sr", "1e", 0.5, 0.5, 0], ["Sr", "1g", 0.5, 0, 0.5], ["Y", "1f", 0, 0.5, 0.5], ["Se", "2m", 0.2319, 0, 0.7361], ["Se", "2n", 0.2276, 0.5, 0.249]], "relaxed_in": "r²SCAN+rVV10", "starting_structure": "a calculated one from the Alexandria database"}, "ground_state": {"method": "r²SCAN+rVV10", "program": "dft", "energy_above_hull_meV_per_atom": 77, "magnetic_order": "none"}, "notes_on_the_results": {"notes": ["Every transition is moved up by 0.56 eV, which makes the least direct gap 2.08 eV, as in HSE06. The band gap in HSE06 is 1.56 eV, and without phonons nothing is absorbed between the two.", "The transition across r²SCAN+rVV10's least direct gap, at a point near k = (0.1, 0, −0.25), is weak: its Kane energy 2|p|²/m is 0.02 eV, as a mean over polarisations. The first transition at that point whose mean Kane energy is 1 eV or more lies 1.55 eV higher.", "Direct absorption that is under 1 per μm, but can still matter in a thick piece, begins at the least direct gap of 2.08 eV.", "Some polarisation reaches 1 per μm at 2.71 eV, and at 2.90 eV all of them do, a spread of 0.19 eV. The first polarisation lies at 14° from c and the last at 38° from a, 86° apart.", "Up to 9 eV, the mean ε₂, smoothed by 0.1 eV, has peaks of 6.9 at 4.6 eV and 8.5 at 7.0 eV.", "Light of 589 nm lies above the direct gap, so the index there is the real part of a complex one, which we haven't tested and which can change fast with the wavelength. The mean index rises by 0.1693 from 656 to 486 nm, for an Abbe number of 9.6, which doesn't count, since the crystal absorbs at or near those wavelengths.", "Sunlight (AM1.5G) offers 27.0 mA/cm² above the band gap of 1.56 eV, of which a film 500 nm thick on a mirror, with no reflection at its front, absorbs 4.7 by direct transitions. With only the radiative loss of a perfect absorber with that gap, a film's efficiency would be 5.2%. With so indirect a gap a real film also absorbs with a phonon's help, as silicon does, and could be far more efficient."]}, "run_times": {"this_property": ["HSE06 single point with band energies (8 atoms, 80 k-points, bands at 5 k-points): 25 s on 16 vCPUs (AMD EPYC).", "r²SCAN+rVV10 single point with independent-particle optics (8 atoms, 80 k-points, 112 bands, k·p interpolation between the k-points): 65 s on 4 vCPUs (AMD EPYC).", "r²SCAN+rVV10 single point with independent-particle optics (8 atoms, 80 k-points, 1 k-point for the optics, 30 empty bands): 26 s on 4 vCPUs (AMD EPYC).", "Together these used 13 vCPU-minutes."]}}